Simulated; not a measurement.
{"formula": "Li2CO3", "space_group": "C2/c", "property": "relaxed structure and formation energy", "method": {"name": "r²SCAN", "program": "dft", "known_error": "On oxides and halides in our tests, it missed measured formation enthalpies by 0.07 eV per atom and volumes by 1% on average. Its competing phases and elements may have used one too. Put on one zero, their energies agreed within 0.13 meV per atom in nine of ten, but about one magnetic run in fifty ended in another state."}, "notes": ["A learned potential took the relaxation's first steps, and DFT finished it. No distortion of lower symmetry was looked for, except any that an order of spins or orbitals brings, so the crystal may be unstable against one.", "The hull is built from a list of measured and predicted phases of these elements, in the same method. Most of those were relaxed by a learned potential and then loosely by DFT, which in a few left the potential's cell as it was.", "A label such as O1 counts that element's sites, in the structure's order.", "The formation energy is relative to bcc Li, graphite and O₂ molecules.", "The gap in r²SCAN is typically 20 to 30% too narrow, by our tests."], "structure": {"cell": {"a": 8.313, "b": 4.971, "c": 6.127, "beta": 114.12}, "sites": [["Li", "8f", 0.1971, 0.0523, 0.3368], ["C", "4e", 0, 0.5659, 0.25], ["O", "4e", 0, 0.8219, 0.25], ["O", "8f", 0.1467, 0.4352, 0.3135]], "relaxed_in": "r²SCAN", "before_relaxation": {"source": "a measured one from the Crystallography Open Database", "space_group": "C2/c", "cell": {"a": 8.353, "b": 4.974, "c": 6.189, "beta": 114.68}, "sites": [["Li", "8f", 0.1955, 0.0557, 0.3312], ["C", "4e", 0, 0.5676, 0.25], ["O", "4e", 0, 0.8231, 0.25], ["O", "8f", 0.1468, 0.4366, 0.3136]]}}, "values": {"formation_energy_eV_per_atom": -2.024, "energy_above_hull_meV_per_atom": 0, "cohesive_energy_eV_per_atom": 5.24, "band_gap_eV": 5.84, "gap_is_direct": false, "least_direct_gap_eV": 5.97, "density_g_per_cm3": 2.12, "volume_Å3_per_atom": 9.63, "magnetic_order": "none", "dimensions_of_bonding": 3, "is_polar": false, "nearest_neighbours_Å": {"C–O": 1.27, "Li–O": 1.89}, "neighbours": {"Li": "4 O at 1.89 to 2.00 Å [LiO₄ tetrahedron, angles 94 to 116°]", "C": "3 O (1 at 1.27 and 2 at 1.29 Å)", "O1": "1 C at 1.27 Å and 2 Li at 1.89 Å", "O2": "1 C at 1.29 Å and 3 Li (1 at 1.94, 1 at 1.96 and 1 at 2.00 Å)"}, "shortest_distances_of_other_pairs_Å": {"Li–Li": 2.68}, "lowest_mixture_of_other_formulas": [{"formula": "Li4O(CO3)", "space_group": "Cm", "share_of_atoms": 0.75, "formation_energy_eV_per_atom": -1.936, "structure_is_from": "the Materials Project"}, {"formula": "CO2", "space_group": "Pa-3", "share_of_atoms": 0.25, "formation_energy_eV_per_atom": -1.365, "structure_is_from": "the Materials Project"}], "energy_above_that_mixture_meV_per_atom": -230}, "measured": ["Measured at an unlisted temperature: a = 8.353 Å, b = 4.974 Å, c = 6.189 Å and β = 114.68° (Idemoto et al., Journal of Physics and Chemistry of Solids, 1998; COD 9009642). The relaxed volume is 1.1% smaller. In the measured cell, the relaxed fractional coordinates put every atom within 0.04 Å of its measured place.", "The measured enthalpy of formation is −2.1 eV per atom, taken here to be of the form with space group C2/c (quoted on the web site chemlab.truman.edu).", "The measured optical gap is about 7.5 eV, between 7.1 and 7.6 eV by the onset's assumed shape, at 295 K, by reflection electron energy loss spectroscopy, taken here to be of the form with space group C2/c (Vos et al., The Journal of Chemical Physics, 2015).", "The measured heat capacity is 16.52 J/(K·mol of atoms), at 298 K (quoted by the CRC Handbook of Chemistry and Physics, 2000).", "The measured standard entropy is 15.07 J/(K·mol of atoms), at 298 K (quoted by the CRC Handbook of Chemistry and Physics, 2000).", "The measured refractive index is 1.567, for visible light polarised along b, on a natural crystal (quoted by the Handbook of Mineralogy). In this crystal's measurements, a, b and c should be those of about 8.35, 4.97 and 6.19 Å. They haven't been renamed to suit the calculated cell, which may name its axes otherwise, as may the papers.", "The measured isotropic chemical shift of its C atoms is 168.4 ppm, relative to tetramethylsilane, by magic-angle-spinning NMR, on a commercial reagent (Papenguth et al., American Mineralogist, 1989).", "The measured isotropic chemical shift of its Li atoms is 0.11 ppm, relative to aqueous LiCl (quoted by Haworth et al., ACS Applied Materials & Interfaces, 2024).", "A measured enthalpy of formation is usually for about 298 K, and from the elements in their standard states. It includes zero-point motion and the heat that the compound and its elements take up from 0 K, which a calculated formation energy leaves out.", "Measured: density 2.11 g/cm³ (monoclinic, 298 K).", "Measured: density 2.11 g/cm³ (monoclinic).", "Measured: density 2.11 g/cm³ (273 K).", "Measured: formation enthalpy -1200 kJ/mol (thermochemical compilation).", "Measured: formation enthalpy -1215.9 kJ/mol (298 K).", "Measured: volume 9.88 Å³/atom (diffraction).", "Measured: volume 9.74 Å³/atom (diffraction).", "Measured: volume 9.73 Å³/atom (diffraction)."], "notes_on_the_results": {"notes": ["Through its 4 O, Li shares an edge with 1 Li, and corners with 5 Li (Li–O–Li 99 to 105°) and 4 C. Through its 3 O, C shares corners with 8 Li.", "Learned potentials relaxed some other structures of this formula and put them higher, and DFT didn't calculate them, so one may still be lower. The nearest are in space groups P2_1/c and P6_3/mcm, and are estimated to lie about 35 and 45 meV per atom higher.", "The relaxed crystal is itself among the listed phases, one from the Materials Project, and the Materials Project or the COD lists a sample in its space group.", "No moments survive from a start with parallel spins.", "The band gap is indirect, from a point near k = (0, 0.68, 0) to a point near k = (0.18, 0, −0.06). The least direct gap lies at a point near k = (0.3, 0, −0.13). Here k is in the reciprocal axes of the conventional cell."]}, "run_times": {"relaxation_and_ground_state": ["r²SCAN single point, 2 runs (12 atoms): 4 s (72 k-points, spin-polarised) and 7 s (320 k-points) on 4 vCPUs (AMD EPYC).", "r²SCAN relaxation (12 atoms, 72 k-points, 6 steps): 5 s on 4 vCPUs (AMD EPYC).", "r²SCAN single point with band energies (12 atoms, 72 k-points, bands at 169 k-points): 9 s on 16 vCPUs (AMD EPYC).", "r²SCAN single point with band energies, 2 runs (12 atoms, 72 k-points): 3 s (bands at 20 k-points) and 3 s (bands at 15 k-points) on 4 vCPUs (AMD EPYC).", "Together these used 3.9 vCPU-minutes."]}}